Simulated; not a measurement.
{"defect": "a vacancy of O", "place": "4.3 Å into the amorphous HfO₂ from interface 1, amorphous InGaZn₄O₇ under amorphous HfO₂", "stack": "amorphous HfO₂ on amorphous InGaZn₄O₇", "series": ["the O vacancy in a stack of amorphous HfO₂ on amorphous InGaZn₄O₇, by its depth at interface 1, amorphous InGaZn₄O₇ under amorphous HfO₂"], "model": "The clean cell has 263 atoms and is 11.0 × 11.0 Å in the plane. It repeats 14 Å of amorphous InGaZn₄O₇ and 12 Å of amorphous HfO₂, with no vacuum. The periodic stack has 14 Å of amorphous InGaZn₄O₇ and 12 Å of amorphous HfO₂, with two abrupt interfaces and no hydrogen. Both glasses were melted and quenched together, with walls to keep their cations from mixing, on the learned potential NEP89, and then annealed on the learned potential PET-MAD, while a restraint kept the layers from polarising along the normal. This one was chosen from 10 that r²SCAN relaxed, by their energies, gaps, built-in fields and odd coordinations. r²SCAN aged it by keeping whichever of 560 local disturbances lowered it, and relaxed its atoms and its period at a fixed area. It is one model of many possible local structures.", "method": "Plane-wave PAW DFT in our DFT code, with waves that fade out about a cutoff of 510 eV and end at 561, the one k-point (¼, ¼, ¼) and 0.01 eV of Gaussian smearing. The meta-GGA r²SCAN and the screened hybrid HSE06 each relaxed all the atoms, at a fixed lattice. The learned potential PET-MAD, which knows no charge, relaxed 34 starts near this site and proposed 5 forms. Rough neutral single points, and then the relaxed states' orbitals, suggested which charges could be stable with the Fermi level between about -0.1 and 4.1 eV on HSE06's scale below. No charge past ±4 was tried, nor past ±2 in a cell that differs from the clean one only by an O atom or an added H. r²SCAN relaxed the likeliest forms, and some that were built by rule, with the charge +2, +1 or 0. In each charge that it held, it also relaxed any new form among the lowest two that another learned potential found from those forms and 32 or more distortions. That search had two rounds, whose starts and forms are counted together, repeats included. The second had more and other distortions, and handed up to twice as many forms to r²SCAN. HSE06 relaxed the lowest of them and further starts, with the charge +2 or 0. Each charge's lowest state was then solved again, in every functional, with a free spin and a search for lower electronic states. A charge counts only if it stays at the defect. Its periodic images are removed by this study's own solution of Komsa and Pasquarello's model, with a Gaussian charge and a fitted dipole between layers of calculated permittivity, lined up at the far atoms. As a check, HSE06 relaxed each state again in a cell of twice the area, without that search. A layer's band edges are calculated apart, in the same functional on a k-mesh, and lined up by the potential at its inner atoms. They are the bulk material's, and lack a thin layer's confinement, though a monolayer's are those of the lone sheet. A crystal's have r²SCAN's shift from spin–orbit coupling, which nothing else has, and a glass's lie in the tails of its bands. No energy has vibrations or temperature.", "known_errors": "Against 10 measured levels of dangling bonds at Si and SiC under SiO₂, HSE06 was 0.58 eV off on average (28% of the gap). That failed our check, as it did no better between like cases than predicting no change. On Si its +1/0 levels were on average 0.31 eV too low (28%), and its 0/−1 levels 0.13 eV too high (12%). On SiC those of a C adatom over a second-layer C, which may not be the measured centre, were 2.01 eV too high (62%). Against 46 measured levels of main-group defects in bulk crystals, placed in the middle of such stacks' channels, HSE06 gave a value for 43, and was 0.13 eV off on average (7% of the gap). That missed our marks, but beat predicting no change between like cases. Against 24 measured levels of transition metals placed likewise, HSE06 was 0.18 eV off on average (13% of the gap). That passed our check. Against 9 measured levels in insulators, which are less surely assigned, HSE06 gave a value for 7, and was 0.54 eV off on average (8% of the insulator's calculated gap), mostly too low. That missed our marks, but beat predicting no change between like cases. Against 36 measured valence offsets at insulators, HSE06 was 0.73 eV off on average (36% of their size), mostly too low. That missed our marks, but beat predicting no change between like cases. HSE06's isotropic hyperfine couplings were a median of 22% from 9 measured ones. That missed our marks, but beat predicting no change between like cases. A 4×4 k-mesh moved r²SCAN's formation energies of seven defects by up to 0.03 eV (about 1%) in a stack on Si that is 12 Å wide, and a Si vacancy's by 0.18 eV (about 5%) in one of 11 Å. The search for forms had one round unless the method says two, and it can miss a lower one, above all in a glass. After one round, a harder search put some charge over 0.1 eV lower in r²SCAN in 18 of 70 random defects, by 0.55 eV on average (19% of those formation energies) and up to 1.3. After two, a third round did so in 8 of 50 others, by 0.47 eV on average (23% of those formation energies) and up to 1.0. A state with fewer than two unpaired electrons had our DFT code's light search for lower electronic states, and its standard one lowered none of 180 such states. In 139 defects, VASP's r²SCAN levels on the same structures differed by 0.02 eV on average (0.8% of the first layer's HSE06 gap).", "notes": ["In HSE06's charge +2 the atoms that have moved or rebonded reach nearly or right across the cell, so that form may need its own periodic images. A cell of twice the area gave no check of it.", "No vacancy was annealed. An ionic glass can close up around an ionised one, so charge +2 may reach lower forms, which would raise its levels. In two bulk cells of amorphous IGZO, anneals gained 0.5 to 0.9 eV, though much of that may have been the glass's own ageing.", "None of the other charges that were tried gave HSE06 a deep level in that range. This cell can't show a shallow level.", "The defect may have further levels in its own layer's wider gap, since a charge whose orbital lies in the bands of amorphous InGaZn₄O₇ can't be kept on it here.", "In HSE06 the valence band of amorphous HfO₂ reaches into the gap of amorphous InGaZn₄O₇, to 0.17 eV, so a level or a Fermi level under that lies in that band."], "conventions": "Edges, levels and orbitals count from each functional's own valence edge of amorphous InGaZn₄O₇, where that layer comes nearest to the defect. A formation energy has the Fermi level there, and exchanges atoms with O₂ molecules. Atoms keep their numbers in the clean stack. The near atoms' places count from the defect's centre, with z across the layers. Each is at its periodic image nearest that, so a bond may cross the cell's edge. An IAO charge is an atom's charge in our DFT code's intrinsic atomic orbitals.", "the_site_in_the_clean_stack_in_HSE06": {"atoms": [{"atom": "O262", "bonds_angstrom": ["Hf 2.050", "Hf 2.059", "Hf 2.432"], "bond_angles_degrees": [97.9, 116.1, 145.9], "iao_charge": -0.8}], "distances_between_its_neighbours_angstrom": [3.39, 3.49, 4.29]}, "band_edges_eV": {"HSE06": {"amorphous InGaZn₄O₇": {"valence": 0.0, "conduction": 2.47}, "amorphous HfO₂": {"valence": 0.17, "conduction": 5.73}}, "HISS": {"amorphous InGaZn₄O₇": {"valence": 0.0, "conduction": 3.4}, "amorphous HfO₂": {"valence": 0.2, "conduction": 6.56}}, "TASK": {"amorphous InGaZn₄O₇": {"valence": 0.0, "conduction": 2.25}, "amorphous HfO₂": {"valence": 0.0, "conduction": 5.32}}, "r²SCAN": {"amorphous InGaZn₄O₇": {"valence": 0.0, "conduction": 1.32}, "amorphous HfO₂": {"valence": 0.05, "conduction": 4.49}}}, "lowest held charges as the Fermi level rises through the gap of amorphous InGaZn₄O₇": {"HSE06": ["+2"], "HISS": ["+2"], "TASK": ["+2"], "r²SCAN": ["+2"]}, "charge_states": [{"charge": "+2", "formation_energy_eV": {"HSE06": -2.36, "HISS": -3.22, "r²SCAN": -0.18}, "in_HSE06": {"net_spin_moment_mu_B": 0, "atoms": [{"atom": "Hf170", "bonds_angstrom": {"O245": 2.026, "O234": 2.074, "O239": 2.121, "O250": 2.133, "O225": 2.146, "O238": 2.182}, "iao_charge": 1.54, "iao_charge_in_the_clean_stack": 1.57}, {"atom": "Hf172", "bonds_angstrom": {"O115": 1.998, "O200": 2.043, "O139": 2.057, "O71": 2.061, "O250": 2.221, "O187": 2.266}, "iao_charge": 1.51, "iao_charge_in_the_clean_stack": 1.54}, {"atom": "Hf149", "bonds_angstrom": {"O187": 1.982, "O219": 2.022, "O135": 2.043, "O114": 2.053, "O96": 2.074}, "iao_charge": 1.57, "iao_charge_in_the_clean_stack": 1.6}, {"atom": "Ga9", "bonds_angstrom": {"O92": 1.811, "O83": 1.826, "O91": 1.826, "O122": 1.828}, "bond_angles_degrees": [104.3, 105.4, 107.4, 107.8, 115.2, 115.9], "iao_charge": 0.98, "iao_charge_in_the_clean_stack": 0.96}, {"atom": "O241", "bonds_angstrom": {"Zn32": 2.011, "Hf169": 2.208, "Hf176": 2.304, "Hf167": 2.344}, "bond_angles_degrees": [85.8, 90.5, 95.1, 111.7, 118.9, 151.2], "iao_charge": -0.97, "iao_charge_in_the_clean_stack": -0.92}, {"atom": "Zn32", "bonds_angstrom": {"O190": 2.0, "O117": 2.008, "O241": 2.011, "O92": 2.046}, "bond_angles_degrees": [75.7, 85.3, 101.9, 110.9, 129.3, 161.2], "iao_charge": 1.49, "iao_charge_in_the_clean_stack": 1.52}, {"atom": "O81", "bonds_angstrom": {"Hf154": 1.933, "Hf174": 1.98}, "bond_angles_degrees": [147.2], "iao_charge": -0.75, "iao_charge_in_the_clean_stack": -0.9}, {"atom": "Zn36", "bonds_angstrom": {"O68": 1.957, "O97": 1.966, "O220": 1.969, "O243": 2.05}, "bond_angles_degrees": [84.4, 90.9, 108.5, 113.8, 124.1, 127.0], "iao_charge": 1.48, "iao_charge_in_the_clean_stack": 1.49}], "distances_across_the_defect_angstrom": {"Hf170–Hf172": 3.52, "Hf172–Hf149": 3.81, "Hf170–Hf149": 4.78}, "new_bonds_angstrom": {"O80–Hf167": 2.25, "O94–Hf153": 2.39, "O131–Hf175": 2.51, "O133–Hf144": 2.36, "Hf145–O192": 2.42, "Hf172–O250": 2.22, "Hf176–O241": 2.3, "Hf179–O198": 2.72}, "broken_bonds_angstrom": {"Ga9–O241": 3.37, "Zn32–O81": 3.14, "Zn36–O190": 2.77, "O70–Hf153": 3.22, "O80–Hf176": 3.05, "O119–Hf171": 2.97, "Hf144–O200": 3.1, "Hf145–O201": 2.86, "Hf150–O234": 3.45, "Hf172–O251": 3.02, "Hf182–O192": 3.67}, "largest_move_of_a_host_atom_angstrom": {"within 5 Å": 1.07, "beyond": 0.88}, "included_correction_for_periodic_images_eV": 0.05, "near_atoms_angstrom": {"O71": [1.37, 0.29, -1.07], "Hf172": [1.71, -0.96, 0.53], "O250": [0.0, -2.18, -0.18], "Hf170": [-1.09, -1.03, -1.61], "O187": [1.23, 0.73, 1.97], "O234": [-1.78, 0.92, -1.49], "Hf149": [0.03, 2.28, 1.65], "O96": [-1.91, 1.96, 1.02], "O115": [1.05, -2.01, 2.09], "O239": [-2.77, -1.43, -0.38], "O225": [-0.31, 0.1, -3.26], "O238": [0.57, -2.04, -2.61], "O219": [1.0, 3.21, 0.14], "Hf161": [2.4, 2.2, -1.05], "O139": [2.63, -2.27, -0.76], "O113": [-1.74, -2.11, 2.33], "Hf145": [1.75, -0.36, -3.17], "Hf176": [-2.95, 2.51, -0.86], "Hf169": [-1.06, 2.06, -3.24], "O200": [3.46, -1.24, 1.56], "O245": [-2.43, -1.93, -2.83], "O114": [-0.94, 2.42, 3.45], "O135": [0.81, 3.94, 2.54], "O241": [-3.24, 2.33, -3.13], "O91": [-1.21, 1.22, -5.28], "Hf154": [-1.61, -5.47, -1.1], "O81": [-2.75, -4.66, -2.43], "Hf174": [-2.87, -3.65, -4.13], "Hf167": [-5.41, 1.49, -2.81], "Zn32": [-3.83, 3.96, -4.16], "O243": [-4.77, -2.78, -4.36], "Ga9": [-2.46, 1.95, -6.39], "O117": [5.32, 3.47, -3.55], "O92": [-2.95, 3.64, -5.98], "O122": [-3.98, 0.97, -6.65], "O190": [-3.82, -5.24, -5.02], "O220": [4.31, -4.04, -5.79], "O83": [-1.61, 2.07, -8.01], "Zn36": [-5.03, -3.14, -6.37], "O68": [-5.43, -1.25, -6.69], "O97": [-3.64, -3.87, -7.55]}}, "higher_forms_without_the_electronic_search": {"HSE06": [{"eV_higher": 0.12, "net_spin_moment_mu_B": 0, "new_bonds_angstrom": {"O71–Hf170": 2.76, "O80–Hf167": 2.26, "O94–Hf153": 2.67, "O115–Hf144": 2.82, "O131–Hf175": 2.38, "Hf172–O250": 2.31, "Hf176–O241": 2.53, "Hf179–O198": 2.28, "Hf181–O237": 2.27}, "broken_bonds_angstrom": {"Ga9–O241": 3.21, "Zn32–O81": 2.97, "Zn36–O190": 2.67, "Zn54–O206": 2.55, "O70–Hf153": 3.1, "O75–Hf165": 3.08, "O80–Hf176": 3.13, "Hf144–O186": 2.88, "Hf150–O234": 3.56, "Hf159–O247": 2.87, "Hf160–O227": 2.97, "Hf181–O251": 3.2, "Hf182–O192": 3.14}}], "r²SCAN": [{"eV_higher": 0.06, "net_spin_moment_mu_B": 0, "new_bonds_angstrom": {"O71–Hf170": 2.75, "O80–Hf167": 2.28, "O94–Hf153": 2.69, "O131–Hf175": 2.4, "Hf172–O250": 2.33, "Hf176–O241": 2.72, "Hf179–O198": 2.28, "Hf181–O237": 2.26}, "broken_bonds_angstrom": {"Ga3–O67": 2.6, "Ga9–O241": 3.09, "Zn32–O81": 3.02, "Zn36–O190": 2.69, "Zn54–O206": 2.53, "O70–Hf153": 3.08, "O75–Hf165": 3.04, "O80–Hf176": 3.08, "Hf150–O234": 3.51, "Hf159–O247": 2.85, "Hf160–O227": 2.88, "Hf179–O237": 2.87, "Hf181–O251": 3.2, "Hf182–O192": 3.17}}, {"eV_higher": 0.1, "net_spin_moment_mu_B": 0, "new_bonds_angstrom": {"O71–Hf170": 2.75, "O80–Hf167": 2.28, "O94–Hf153": 2.6, "O131–Hf175": 2.4, "Hf172–O250": 2.34, "Hf176–O241": 2.65, "Hf179–O198": 2.54}, "broken_bonds_angstrom": {"Ga3–O67": 2.73, "Ga9–O241": 3.15, "Zn32–O81": 3.0, "Zn36–O190": 2.69, "Zn54–O206": 2.52, "O70–Hf153": 3.06, "O75–Hf165": 3.06, "O80–Hf176": 3.1, "O119–Hf171": 3.02, "Hf150–O234": 3.52, "Hf160–O227": 2.92, "Hf181–O251": 3.14, "Hf182–O192": 3.18}}]}}], "to_add_to_HSE06's_formation_energies_eV": {"with O from amorphous HfO₂ that is in equilibrium with the element Hf": -5.2}, "charges_tried_and_not_held": {"HSE06": {"0": "an electron lay in the stack's own empty states, wholly or in part"}, "r²SCAN": {"+1": "an electron lay in the stack's own empty states, wholly or in part", "0": "an electron lay in the stack's own empty states, wholly or in part"}}, "agreement_of_the_functionals": {"formation_energies_of_one_sign": "1 of 1"}, "run_times": ["r²SCAN relaxation in our DFT code, 9 runs (262 to 263 atoms): 108 to 843 s each on 16 vCPUs (AMD EPYC).", "search of the defect's forms with the learned potential PET-MAD, 2 runs (262 atoms): 183 to 218 s each on 16 vCPUs (Intel Xeon).", "r²SCAN single point with a search for lower states in our DFT code, 2 runs (262 to 263 atoms): 173 to 267 s each on 32 vCPUs (AMD EPYC).", "r²SCAN rough single points on the proposed forms in our DFT code, 2 runs (262 atoms): 111 to 174 s each on 16 vCPUs (AMD EPYC).", "relaxations with a learned potential, and not DFT, 2 runs (262 atoms): 12 to 21 s each on one shared H100.", "HSE06 relaxation in our DFT code, 5 runs (262 to 526 atoms): 30 to 54 s each on one H200.", "HSE06 single point with a search for lower states in our DFT code (263 atoms): 1,211 s on 32 vCPUs (AMD EPYC).", "HSE06 single point with a search for lower states in our DFT code (262 atoms): 74 s on one H200.", "HISS single point with a search for lower states in our DFT code (262 atoms): 80 s on one H200.", "HISS single point with a search for lower states in our DFT code (263 atoms): 1,617 s on 32 vCPUs (AMD EPYC).", "TASK single point with a search for lower states in our DFT code, 2 runs (262 to 263 atoms): 174 to 246 s each on 32 vCPUs (AMD EPYC).", "HSE06 relaxation in our DFT code (525 atoms): 83 s on one H100."]}